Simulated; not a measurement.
{"formula": "K3BAs2", "space_group": "C2/c", "property": "orbital make-up of the electronic states", "method": {"name": "r²SCAN+rVV10, with Löwdin's projections of the states", "program": "our DFT code", "known_error": "In our tests on 61 crystals, our DFT code and VASP agreed within 0.05 eV on a centre and 1 point on a share nine times in ten, but another choice of orbitals often changes a share by 10 to 60% of itself, and typically moves a centre by 0.1 eV, or by 0.3 for an early metal's d and 0.7 for a metal's p."}, "notes": ["Our DFT code projects the states on free atoms' orbitals, made orthogonal by Löwdin's method, and our own script averages over energy, so counts and shares are approximate.", "A shell's centre is the mean energy of the middle 80% of its filled states, over all its element's atoms, and its marks are the means around their 10% and 90% points. Its count includes its share of the bonds, so a formally empty shell has one too.", "Energies are from the valence-band top, and states are counted down to −17 eV. A shell may have gaps between its marks, so its centre is a mean and needn't be a level. Weight in a distant band can pull a mark far out, and the centre too.", "The shares of the highest filled and the lowest empty state are means over any states that are degenerate with them. Those within 0.3 eV can differ, since a flatter band nearby can outweigh that state.", "The remaining notes are on the crystal's structure and ground state.", "The gap in r²SCAN+rVV10 is typically 20 to 30% too narrow, by our tests."], "caution": "Some of these results are doubtful; see the notes after them.", "structure": {"cell": {"a": 9.483, "b": 8.987, "c": 9.194, "beta": 111.88}, "sites": [["K", "4e", 0, 0.1475, 0.25], ["K", "8f", 0.2025, 0.4467, 0.982], ["B", "4e", 0, 0.7838, 0.25], ["As", "8f", 0.1324, 0.2214, 0.6424]], "relaxed_in": "r²SCAN+rVV10", "starting_structure": "a calculated one from the Materials Project"}, "values": {"filled_shells": {"K 3p": {"electrons_per_atom": 6.0, "centre_eV": -14.48, "lower_mark_eV": -14.7, "upper_mark_eV": -14.3}, "B 2p": {"electrons_per_atom": 2.5, "centre_eV": null, "lower_mark_eV": null, "upper_mark_eV": -1.9}, "As 4s": {"electrons_per_atom": 1.6, "centre_eV": -9.73, "lower_mark_eV": -11.1, "upper_mark_eV": -4.0}, "As 4p": {"electrons_per_atom": 4.1, "centre_eV": -1.64, "lower_mark_eV": -4.2, "upper_mark_eV": -0.3}}, "shares_within_0.3_eV_of_the_valence_band_top_percent": {"As 4p": 95, "B 2p": 1, "the rest": 4}, "shares_within_0.3_eV_of_the_conduction_band_bottom_percent": {"B 2p": 32, "As 4p": 12, "As 4s": 4, "the rest": 52}, "shares_of_the_highest_filled_state_percent": {"As 4p": 97, "the rest": 3}, "shares_of_the_lowest_empty_state_percent": {"B 2p": 40, "As 4p": 10, "the rest": 50}}, "ground_state": {"method": "r²SCAN+rVV10", "program": "our DFT code", "energy_above_hull_meV_per_atom": 0, "magnetic_order": "none"}, "notes_on_the_results": {"notes": ["Part of B 2p lies far down, among the s bands, which pull its lower mark down to −10.1 eV, and can pull its centre too, which comes out at −3.64 eV, so neither is given as a value.", "The highest energy at which K 3p holds most of the states is −14.26 eV, and the next band begins 3.00 eV above that.", "The rest of the states lies in shells that aren't named, such as most elements' outer s, or in no orbital, as between the atoms. At the conduction-band bottom it is so large that the named shells are a poor description. Most metals' empty p shells aren't projected on, so their neighbours' counts and shares take in part of that weight."]}, "run_times": {"this_property": ["Our DFT code, r²SCAN+rVV10 single point with density of states (12 atoms, 48 k-points, 567-point k-mesh for the density of states): 50 s on 16 vCPUs (Intel Xeon)."]}}